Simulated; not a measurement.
{"formula": "K2LaTa5O15", "space_group": "P4/mbm", "property": "orbital make-up of the electronic states", "method": {"name": "r²SCAN, with Löwdin's projections of the states", "program": "our DFT code", "known_error": "In our tests on 61 crystals, our DFT code and VASP agreed within 0.05 eV on a centre and 1 point on a share nine times in ten, but another choice of orbitals often changes a share by 10 to 60% of itself, and typically moves a centre by 0.1 eV, or by 0.3 for an early metal's d and 0.7 for a metal's p."}, "notes": ["Our DFT code projects the states on free atoms' orbitals, made orthogonal by Löwdin's method, and our own script averages over energy, so counts and shares are approximate.", "A shell's centre is the mean energy of the middle 80% of its filled states, over all its element's atoms, and its marks are the means around their 10% and 90% points. Its count includes its share of the bonds, so a formally empty shell has one too.", "What a shell has below the lowest energy that is counted, as in the 2s bands of N, O and F, is left out, so its count can be short.", "Energies are from the valence-band top, and states are counted down to −12 eV, or −17 for K 3p. A shell may have gaps between its marks, so its centre is a mean and needn't be a level. Weight in a distant band can pull a mark far out, and the centre too.", "The shares of the highest filled and the lowest empty state are means over any states that are degenerate with them. Those within 0.3 eV can differ, since a flatter band nearby can outweigh that state.", "The rest of the states lies in shells that aren't named, such as most elements' outer s, or in no orbital, as between the atoms. Most metals' empty p shells aren't projected on, so their neighbours' counts and shares take in part of that weight.", "The d shell of La is wide enough to take in part of the neighbours' states, so its weight in the filled states can be too high.", "The f shell of La is empty in the free atom, so its count is mixed in from other states, and its weight in the filled states depends much on the projection.", "These states are calculated without spin–orbit coupling, which would split Ta 5d.", "The remaining notes are on the crystal's structure and ground state.", "In a wide-gap oxide of Ti, V, Nb, Ta, Mo or W, the gap in r²SCAN is typically 0 to 15% below the measured edge of absorption, by our tests."], "structure": {"cell": {"a": 12.606, "c": 3.921}, "sites": [["K", "4g", 0.1696, 0.6696, 0], ["La", "2a", 0, 0, 0], ["Ta", "2c", 0, 0.5, 0.5], ["Ta", "8j", 0.0765, 0.2144, 0.5], ["O", "2d", 0, 0.5, 0], ["O", "4h", 0.2838, 0.7838, 0.5], ["O", "8i", 0.0776, 0.1947, 0], ["O", "8j", 0.0019, 0.6571, 0.5], ["O", "8j", 0.0615, 0.8667, 0.5]], "relaxed_in": "r²SCAN", "starting_structure": "a calculated one from the Materials Project"}, "values": {"filled_shells": {"K 3p": {"electrons_per_atom": 6.0, "centre_eV": -11.53, "lower_mark_eV": -11.6, "upper_mark_eV": -11.5}, "La 5d": {"electrons_per_atom": 1.1, "centre_eV": -2.79, "lower_mark_eV": -4.8, "upper_mark_eV": -0.9}, "La 4f": {"electrons_per_atom": 0.2, "centre_eV": -1.61, "lower_mark_eV": -4.0, "upper_mark_eV": -0.4}, "Ta 5d": {"electrons_per_atom": 2.3, "centre_eV": -3.87, "lower_mark_eV": -5.4, "upper_mark_eV": -2.0}, "O 2p": {"electrons_per_atom": 4.9, "centre_eV": -2.4, "lower_mark_eV": -4.8, "upper_mark_eV": -0.6}}, "shares_within_0.3_eV_of_the_valence_band_top_percent": {"O 2p": 97, "Ta 5d": 1, "La 4f": 1, "the rest": 1}, "shares_within_0.3_eV_of_the_conduction_band_bottom_percent": {"Ta 5d": 91, "O 2p": 6, "La 5d": 1, "La 4f": 1, "the rest": 1}, "shares_of_the_highest_filled_state_percent": {"O 2p": 98, "La 5d": 1, "the rest": 1}, "shares_of_the_lowest_empty_state_percent": {"Ta 5d": 95, "O 2p": 3, "La 5d": 1}}, "ground_state": {"method": "r²SCAN", "program": "our DFT code", "energy_above_hull_meV_per_atom": 0, "magnetic_order": "none"}, "notes_on_the_results": {"notes": ["The highest energy at which K 3p holds most of the states is −11.43 eV, and the next band begins 5.75 eV above that."]}, "run_times": {"this_property": ["Our DFT code, r²SCAN single point with density of states (46 atoms, 63 k-points, 350-point k-mesh for the density of states): 61 s on 16 vCPUs (AMD EPYC)."]}}